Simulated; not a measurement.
{"what": "the O 1s, Ga 2p and N 1s XPS lines at a defect", "defect": "a vacancy of N", "passivant": "O", "place": "1.5 Å into the GaN from interface 1, the Ga face, (0001), of GaN under Al₂O₃", "stack": "Al₂O₃ on GaN(0001)", "series": ["XPS lines: the passivants of one N vacancy (at N124, a vacancy of N) in a stack of Al₂O₃ on GaN(0001), by the passivant"], "model": "The clean cell has 285 atoms and is 11.5 × 11.5 Å in the plane. It repeats 13 Å of GaN and 11 Å of amorphous Al₂O₃, with no vacuum. The cell is a periodic stack of 13 Å of GaN(0001), at its own r²SCAN lattice in the plane, and 11 Å of amorphous Al₂O₃, of about 3.2 g/cm³. The channel's two faces have 14 Ga–O, 12 N–Al, 3 N–H and 1 Ga–H bonds. The film has just enough oxygen to close every shell. The learned potentials NEP89 and PET-MAD melted the film and cooled it over about 110 ps, with restraints that kept the faces' chosen bonds, the layers and a small dipole, and hindered its crystallising. It was chosen from several such quenches for a clean gap and a weak field in the channel, in r²SCAN. r²SCAN made and undid 24 defects in it, to let it settle, and relaxed its atoms and its period. A real interface has many local structures, and this is only one model. The disorder of so small a cell leaves a built-in field of about 0.9 V/nm in the film, in HSE06, which shifts its levels with depth. The Al₂O₃ has partly ordered, following the crystal, with its O in five planes, so it is no true glass, though its band edges are taken as the glass's.", "method": "XPS binding energies by ΔSCF in VASP 6.6.1, with plane waves to 420 eV and PAW potentials, in the screened hybrid HSE06, the meta-GGA r²SCAN and the GGA PBEsol, each self-consistent. A binding energy is the total energy with one core electron taken from one atom, less the ground state's, with the atoms held. The valence electrons relax about the hole. The hole is spherical and has no spin, and the other core electrons are frozen, so there are no multiplets, spin–orbit splittings, satellites or widths. The structures were relaxed beforehand in our DFT code's HSE06. The runs have the one k-point (¼, ¼, ¼). The electron leaves the cell, and the hole's periodic images are removed by this study's own solution of Komsa and Pasquarello's model, with the layers' calculated optical permittivities. That leaves a lone hole at its nearest interface, with the thick layer on each side going on for ever, and with any layer of under 8.5 Å between them as it is. No layer has free carriers. The defect has the lowest form that a search found near its site, from starts that were built by rule or proposed by learned potentials. It's named as it was built, and its bonds show what it became. Only a few of the added and near atoms have a hole. Most near ones were picked for a bond to an added atom or for the largest change of their potential in our DFT code, so they aren't typical. Each charge has the spin that a search for lower electronic states found in our DFT code, and keeps it with the hole. Of the charges that stayed at the defect, those given are up to three that HSE06 has lowest as the Fermi level crosses the gap of GaN, with the one at its top, and the neutral one of a bare O vacancy. None under −4 was tried, and those over +4 only for some impurities and added protons. The defect's own images are removed by that model too, with static permittivities, and its cell is lined up with the clean stack at the far atoms. The PAW files are Al_GW, Ga_d, H, N and O. VASP's warning from BRMIX comes once, as a charged cell's run starts from neutral atoms' densities, and is harmless there. Where mixing didn't settle, a run went on by direct minimisation, and any error from FEXCP is that first try's.", "known_errors": "Against measurements, this study's HSE06 values (r²SCAN's at metals) were off on average by 0.32 eV (28.4%) in 55 shifts of atoms at interfaces or defects (with the right sign in 50 of the 51 of 0.3 eV or more), 0.33 eV (12.1%) in 16 shifts between layers (with the right sign in 16 of the 16 of 0.3 eV or more) and 0.42 eV (42% of a typical shift of 1 eV) in 38 lines counted from another element's or from a metal's Fermi level. Our marks are 25% with nine right signs in ten for each of the first two groups, and 0.5 eV for the third. By those, the first misses. Without GeO₂'s values, whose miss led us to change Ge's PAW file, the first group was 0.29 eV (26.6%) off, and the first misses. 49 more measured values have no calculated one. A measured peak's assignment to a bonding is itself often inferred, and some were measured on another shell, as Ga's and Ge's 3d. Of the shifts in the first two groups, O's 12 were 0.50 eV (32.1%) off; Ga's 6 were 0.39 eV (55%) off, too small. As a test of the frozen core, HSE06's shifts between gas molecules were set against all-electron ΔSCF in PySCF: O 1s was, on average over 15 shifts, 0.02 eV (1%) off; Ga 2p was, on average over 2 shifts, 0.08 eV (5%) too large; N 1s was, on average over 5 shifts, 0.07 eV (2%) off. In r²SCAN, a cell of twice the area moved six shifts in three clean stacks by up to 0.04 eV (4% of a shift of 1 eV), and a 4 × 4 mesh of k-points by up to 0.01. A shift between two layers includes this model's interface dipole. Its error can only be judged from the band offsets, which have the functional's own error too. In our DFT code's HSE06 its barrier for holes from GaN into amorphous Al₂O₃, at its (0001) face, is 0.65 eV (60%) under the median of 5 laboratories' measurements, which span 1.4 eV. In our DFT code's HSE06 its barrier for holes from GaN into amorphous Al₂O₃, at its (000-1) face, is 0.56 eV (28%) under one laboratory's measurement. Over this study's defects the size checks average 0.02, 0.03 and 0.07 eV at charges 0, ±1 and ±2 (about 9, 3 and 6% of the initial-state changes), though far-reaching forms have none. At ±3 and ±4, where few have one, the correction for the defect's images averages 0.4 eV (25%). No higher charge has one, so those are the least sure. ", "conventions": "A shift is positive where the binding energy is higher, and counts from a layer's mean line in the clean stack: O 1s from that of the amorphous Al₂O₃ and Ga 2p and N 1s from that of the GaN. A mean line is that of the layer's regular inner atoms, with their mean initial state and the mean screening of up to three of them. A shift's initial-state part is that of the core's Kohn–Sham level in the ground state, and its final-state part is the rest, which comes from how the hole is screened. Each binding energy is calculated as a difference from the same line in a gas, and put on an absolute scale by the measured O 1s at 539.9 eV in H₂O (as given in Huang, J. Chem. Theory Comput., 20, 7990, 2024) and N 1s at 405.56 eV in NH₃ (as given in Huang, J. Chem. Theory Comput., 20, 7990, 2024). A shift uses no measured value. The valence edge of GaN is its bulk's, at the layer's middle in the clean stack, in each functional's own bands, and a crystal's includes spin–orbit coupling. Its distance from this cell's last filled level is our DFT code's, with r²SCAN's for PBEsol. A measurement from the Fermi level is higher by that level's height over the edge. An IAO charge is an atom's charge in our DFT code's intrinsic atomic orbitals, in HSE06, without the hole. Atoms keep their numbers in the clean stack. A depth counts from the plane that divides two layers, which an interface's own atoms can lie on either side of. Interface 1 is the Ga face, (0001), of GaN under Al₂O₃. Interface 2 is the N face, (000-1), of GaN under Al₂O₃. Added atoms follow the last. A change is an atom's binding energy with the defect, less its own in the clean stack. Places in Å count from the defect's centre, with z across the layers.", "mean_lines_of_the_clean_stack": [{"line": "Ga 2p", "layer": "GaN", "inner_atoms": 45, "of_which_a_hole_counts_in_the_mean": 1, "shift_eV": "the zero", "Ga 2p binding energy from the valence edge of GaN, less that of gaseous GaCl₃ from the vacuum, eV": {"HSE06": -11.11, "r²SCAN": -10.53, "PBEsol": -10.21}, "standard_deviation_of_their_initial_state_shifts_in_PBEsol_eV": 0.05, "slope_of_the_layer's_initial_state_shifts_along_z_in_PBEsol_eV_per_nm": -0.08, "part of the line that is screening by the other layers, in the continuum model, eV": 0.04}, {"line": "N 1s", "layer": "GaN", "inner_atoms": 45, "of_which_a_hole_counts_in_the_mean": 1, "shift_eV": "the zero", "N 1s binding energy from the valence edge of GaN, eV": {"HSE06": 395.28, "r²SCAN": 395.74, "PBEsol": 396.2}, "standard_deviation_of_their_initial_state_shifts_in_PBEsol_eV": 0.04, "slope_of_the_layer's_initial_state_shifts_along_z_in_PBEsol_eV_per_nm": -0.08, "part of the line that is screening by the other layers, in the continuum model, eV": 0.04}, {"line": "O 1s", "layer": "amorphous Al₂O₃", "inner_atoms": 40, "of_which_a_hole_counts_in_the_mean": 3, "shift_eV": "the zero", "O 1s binding energy from the valence edge of GaN, eV": {"HSE06": 529.45, "r²SCAN": 530.07, "PBEsol": 530.33}, "standard_deviation_of_their_initial_state_shifts_in_PBEsol_eV": 0.4, "slope_of_the_layer's_initial_state_shifts_along_z_in_PBEsol_eV_per_nm": 0.7, "part of the line that is screening by the other layers, in the continuum model, eV": -0.1}], "the_same_atoms_in_the_clean_stack": [{"atom": "Ga139", "place": "0.8 Å into the GaN from interface 1", "bonds_angstrom": {"N124": 1.945, "N134": 1.949, "O154": 1.952, "N125": 1.961}, "iao_charge": 0.94, "Ga 2p shift, eV": {"HSE06": 0.46, "r²SCAN": 0.43, "PBEsol": 0.39}, "parts_of_PBEsol's_shift_eV": {"initial_state": 0.15, "final_state": 0.24}}, {"atom": "N128", "place": "1.6 Å into the GaN from interface 1", "bonds_angstrom": {"Ga113": 1.923, "Ga141": 1.925, "Ga142": 1.93, "Ga146": 1.931}, "iao_charge": -0.87, "N 1s shift, eV": {"HSE06": -0.07, "r²SCAN": -0.07, "PBEsol": -0.06}, "parts_of_PBEsol's_shift_eV": {"initial_state": -0.22, "final_state": 0.16}}], "with_the_defect": [{"charge": "+1", "net_spin_moment_mu_B": 0, "Fermi levels at which our DFT code's HSE06 has it lowest of the charges that stayed at the defect, in eV over the valence edge of GaN where that layer comes nearest, in a gap of 3.21 eV": [0.0, 3.21], "place": "1.5 Å into the GaN from interface 1", "new_bonds_angstrom": {"Ga109–O286": 2.11, "Ga138–O286": 1.98, "Ga139–O286": 2.04, "Ga142–O286": 2.03}, "atoms_with_a_hole": [{"atom": "O286", "which": "added", "place": "1.5 Å into the GaN from interface 1", "bonds_angstrom": {"Ga138": 1.982, "Ga142": 2.034, "Ga139": 2.036, "Ga109": 2.106}, "iao_charge": -0.7, "O 1s shift, eV": {"HSE06": 1.0, "r²SCAN": 0.91, "PBEsol": 0.87}, "parts_of_PBEsol's_shift_eV": {"initial_state": 2.31, "final_state": -1.44}}, {"atom": "Ga139", "which": "bonded to the added O", "place": "0.8 Å into the GaN from interface 1", "bonds_angstrom": {"O154": 1.898, "N134": 1.922, "N125": 1.93, "O286": 2.036}, "iao_charge": 1.0, "Ga 2p shift, eV": {"HSE06": 1.39, "r²SCAN": 1.32, "PBEsol": 1.22}, "parts_of_PBEsol's_shift_eV": {"initial_state": 0.89, "final_state": 0.33}, "change_eV": {"HSE06": 0.93, "r²SCAN": 0.89, "PBEsol": 0.83}, "parts_of_PBEsol's_change_eV": {"initial_state": 0.74, "final_state": 0.09}}, {"atom": "N128", "which": "3.2 Å from the defect's centre", "place": "1.7 Å into the GaN from interface 1", "bonds_angstrom": {"Ga142": 1.898, "Ga141": 1.929, "Ga113": 1.929, "Ga146": 1.949}, "iao_charge": -0.87, "N 1s shift, eV": {"HSE06": 0.45, "r²SCAN": 0.43, "PBEsol": 0.4}, "parts_of_PBEsol's_shift_eV": {"initial_state": 0.26, "final_state": 0.14}, "change_eV": {"HSE06": 0.52, "r²SCAN": 0.5, "PBEsol": 0.47}, "parts_of_PBEsol's_change_eV": {"initial_state": 0.48, "final_state": -0.01}}], "near_atoms_angstrom": {"O286": [0.0, 0.0, 0.0], "Ga138": [-0.5, -1.87, 0.44], "Ga142": [1.87, 0.59, 0.53], "Ga139": [-1.41, 1.27, 0.73], "Ga109": [-0.02, 0.03, -2.11], "O153": [-0.58, -1.96, 2.26], "O154": [-1.44, 0.82, 2.58], "N125": [-0.88, 2.98, 0.01], "N128": [3.08, -0.71, -0.16], "N123": [0.91, -3.03, -0.07], "N93": [-0.48, -1.77, -2.59], "N134": [-3.09, 0.72, -0.03], "N129": [2.15, 2.35, -0.09], "O157": [2.16, 0.48, 2.32], "N94": [-1.35, 1.29, -2.61], "N97": [1.73, 0.55, -2.65], "N133": [-2.3, -2.27, -0.02]}, "PBEsol's initial-state changes of the near atoms' lines, with no hole, eV": {"Ga138 2p": 0.75, "Ga142 2p": 0.76, "Ga139 2p": 0.74, "Ga109 2p": 0.76, "O153 1s": 0.46, "O154 1s": 0.48, "N125 1s": 0.46, "N128 1s": 0.48, "N123 1s": 0.46, "N93 1s": 0.47, "N134 1s": 0.43, "N129 1s": 0.47, "O157 1s": 0.51, "N94 1s": 0.45, "N97 1s": 0.47, "N133 1s": 0.46}}], "agreement_of_the_functionals_on_the_changes": {"margin": 0.1, "all methods": {"on_each_atom's_sign": {"agree": 2, "disagree": 0}, "on_each_pair's_order": {"agree": 1, "disagree": 0}}, "r²SCAN against HSE06": {"on_each_atom's_sign": {"agree": 2, "disagree": 0}, "on_each_pair's_order": {"agree": 1, "disagree": 0}, "mean_difference": -0.03, "mean_absolute_difference_as_percent_of_the_mean_size": 4.1, "mean_absolute_difference_in_changes_between_atoms_as_percent_of_their_mean_size": 4.9}, "PBEsol against HSE06": {"on_each_atom's_sign": {"agree": 2, "disagree": 0}, "on_each_pair's_order": {"agree": 1, "disagree": 0}, "mean_difference": -0.075, "mean_absolute_difference_as_percent_of_the_mean_size": 10.3, "mean_absolute_difference_in_changes_between_atoms_as_percent_of_their_mean_size": 12.2}}, "median minutes for one hole on 32 CPUs, with each functional starting from the last one's orbitals": {"PBEsol": 5.6, "r²SCAN": 5.8, "HSE06": 44.2}, "run_times": ["single points of the ground state in VASP, in PBEsol, then r²SCAN, then HSE06, 2 runs (285 atoms): 4,113 to 4,319 s each on 32 vCPUs (AMD EPYC, Intel Xeon).", "single points with a core hole in VASP, in PBEsol, then r²SCAN, then HSE06, 10 runs (285 atoms): 2,339 to 4,606 s each on 32 vCPUs (AMD EPYC, Intel Xeon)."]}